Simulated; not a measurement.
{"material": "amorphous SiO₂/largely crystalline HfO₂ with an oxide layer of 75% Ti and 25% C", "family": "dipole layers between amorphous silica and largely crystalline hafnia", "design": {"dopant": "Ti", "codopant": "C", "share": 25}, "added_cations_1e14_per_cm2": {"C": 1.81, "Ti": 5.44}, "method": "Learned potentials made this structure. NEP89 quenched the two films, and PET-MAD relaxed them, and then, with every mass set to 25 u, melted the middle of the stack at 5000 K, held it at 3200 K for 4.5 ps, cooled it to 1400 K in 9 ps and then to 100 K, and relaxed it. r²SCAN at 500 eV (PAW, Γ point, dipole correction) then relaxed it for up to 12 steps, towards 0.12 eV/Å. Atoms tagged 0 stayed where the potentials put them, and those tagged 2 moved as one body. The undoped stacks' and crystalline oxides' values were calculated beforehand in the DFT code, with the same PAW files. A threshold shift is the vacuum step of a blank, which is the same stack with a layer of HfO₂, less this stack's. In trials with C alone, no chain of bonds joined the silica to the hafnia in 12 of 16 cells. The shift of such a cell is that of two separate faces with the oxide between them, and not of a bonded gate stack. About half of the carbon was free CO₂.", "check_against_measurements": "This method missed its check: for six elements, differences between mean shifts were 0.32 V off, where 0.25 was allowed and predicting no change gives 0.44. That supports a large change's direction, and not its size. The other quantities are unchecked. No measured shift was compared for C. Measured with Ti alone, in other stacks: about +0.25 V for 1 nm of its oxide (Maeng et al., Applied Physics Letters 96, 082905, 2010).", "limits": "There is no silicon channel, gate metal or fixed charge, and the layer was put at the interface by hand. The potentials have no explicit long-range electrostatics. PET-MAD's energies favour large dipoles more than r²SCAN's do, so it probably exaggerates differences between layers. The slab's free faces can set its gap. The melt's height is fixed by an assumed volume for each oxide, which the added thickness mostly repeats.", "note": "This is one small glass. Its step scatters from glass to glass by 0.6 to 1.2 V, depending on the layer, so only the mean of many is a prediction. A state's shares are as the DFT code divides it among the atoms, and another division would give other shares.", "zero_of_the_shifts": "The blank only adds HfO₂ to HfO₂, which should shift nothing, yet its vacuum step lies 0.26 ± 0.05 V from that of the stack with no layer, for an unknown cause. So the zero of these shifts is unsure by about that much, and those from the blank were mostly more negative than the measured ones. This layer's mean shift is negative from the blank and positive from the stack with no layer, so the calculation doesn't show which way it moves a threshold.", "threshold_shift_of_all_cells_V": {"mean": -0.143, "standard_error": 0.059, "cells": 124, "mean_from_the_stack_with_no_layer": 0.131}, "r2SCAN": {"vacuum_step_hafnia_less_silica_eV": -1.325, "slab_gap_eV": 3.467, "highest_filled_state_shares": {"O": 0.95, "Si": 0.0, "Hf": 0.03, "Ti": 0.01, "C": 0.01}, "lowest_empty_state_shares": {"O": 0.23, "Si": 0.0, "Hf": 0.04, "Ti": 0.73, "C": 0.0}, "threshold_shift_V": -0.225, "largest_force_left_eV_per_angstrom": 0.102, "dopants": {"C": {"effective_coordination_number": 2.5, "oxygen_bond_angstrom": 1.223, "share_of_its_oxygens_on_Si": 0.0, "share_of_its_oxygens_on_Hf": 0.4}, "Ti": {"effective_coordination_number": 4.44, "oxygen_bond_angstrom": 1.875, "share_of_its_oxygens_on_Si": 0.04, "share_of_its_oxygens_on_Hf": 0.83}}, "Si_O_Si_bridges": 47, "oxygens_on_one_Si": 2, "O_O_bonds": 0}, "structure_from_the_learned_potentials": {"cell_angstrom": [10.5, 10.5, 29.0], "elements": "O O Si O O O O O O O Si O O O Si Si O O Si Si O O Si Si O O Si O Si Si O Si Si Si Si Si O Si Si O Si O Si O O O O O Si O O O O O O Si O O O O O O O Si O O Si O O O O O Hf O O Hf O O O O O Hf Hf Hf O Hf O O O O Hf O O O Hf O O Hf Hf O O O O O O O Hf O O O Hf Hf Hf O O O O O O O O Hf O O O Hf Hf Hf O Hf O Hf O O Hf O O O O Hf Hf Hf O O Ti Ti C O O O O O O Ti O O O O Ti O O O Ti O Ti O O C", "tags": "010111010010110100001001011111000111000000000101000011110111110111111000211212212211112222212211112211211212211121122121221121121222211211221221111111111111111111111111", "positions_angstrom": [[8.918, 8.432, 8.236], [3.822, 0.233, 12.66], [9.775, 1.052, 7.002], [8.019, 10.255, 9.976], [9.432, 8.057, 10.718], [5.691, 0.609, 10.921], [4.837, 8.443, 7.834], [8.14, 6.97, 16.869], [6.283, 1.078, 8.45], [0.777, 1.049, 6.415], [6.393, 7.815, 11.688], [5.702, 6.305, 5.405], [0.76, 10.41, 10.708], [4.758, 6.521, 9.78], [7.134, 6.383, 6.278], [0.703, 10.115, 12.315], [3.78, 4.45, 5.15], [2.109, 9.531, 5.29], [1.842, 8.138, 6.131], [5.511, 2.351, 7.804], [7.619, 8.179, 12.69], [2.535, 3.349, 7.104], [4.111, 5.93, 5.801], [7.883, 3.921, 10.228], [6.579, 3.515, 7.581], [9.849, 9.387, 12.875], [0.509, 1.249, 9.802], [3.88, 4.905, 11.585], [9.187, 8.023, 12.32], [8.336, 8.688, 9.699], [4.159, 5.885, 7.425], [8.142, 3.76, 7.303], [2.794, 3.078, 8.673], [0.657, 2.541, 12.344], [2.377, 4.474, 11.193], [10.113, 5.145, 12.182], [8.94, 2.442, 6.703], [2.239, 0.499, 5.988], [9.228, 8.556, 6.645], [8.087, 7.658, 5.876], [5.133, 6.892, 8.268], [8.111, 5.044, 6.278], [3.501, 2.99, 5.839], [4.367, 2.756, 8.873], [4.866, 2.257, 6.33], [10.444, 2.334, 10.879], [2.849, 6.98, 5.482], [6.358, 4.494, 10.284], [3.508, 9.333, 8.163], [3.264, 0.193, 7.269], [6.653, 6.576, 7.82], [2.259, 8.384, 7.7], [6.958, 7.943, 10.146], [1.075, 5.418, 11.489], [2.152, 3.09, 12.021], [4.447, 10.112, 11.27], [0.204, 7.961, 6.188], [2.359, 4.322, 9.579], [7.653, 2.314, 10.427], [5.997, 6.306, 12.071], [5.088, 8.722, 11.827], [0.756, 1.086, 13.062], [8.663, 4.085, 8.814], [6.925, 0.944, 9.948], [3.667, 9.777, 9.795], [8.812, 4.763, 11.275], [5.237, 5.468, 10.924], [1.885, 1.809, 9.162], [10.351, 3.768, 13.069], [9.102, 10.183, 6.393], [2.8, 1.732, 5.057], [9.939, 0.973, 8.622], [10.317, 8.007, 23.516], [1.506, 0.034, 20.352], [2.651, 1.27, 15.712], [6.817, 2.759, 23.519], [1.632, 8.262, 19.235], [1.57, 4.052, 23.89], [3.317, 1.283, 22.129], [6.587, 1.69, 17.563], [10.315, 9.258, 21.933], [3.317, 2.757, 23.517], [3.29, 5.431, 15.97], [6.555, 8.621, 19.893], [9.692, 4.944, 15.499], [10.285, 9.546, 19.683], [8.567, 1.613, 23.943], [3.317, 6.534, 22.131], [6.818, 6.533, 22.13], [8.565, 9.302, 23.891], [8.567, 5.421, 22.418], [9.821, 6.612, 12.9], [10.318, 6.536, 22.127], [1.566, 1.611, 23.941], [3.972, 0.251, 14.729], [4.689, 4.162, 15.515], [3.54, 5.032, 18.2], [1.801, 1.525, 17.477], [3.317, 8.008, 23.518], [5.067, 1.611, 23.942], [1.558, 4.573, 20.257], [8.663, 8.09, 19.991], [10.316, 1.285, 22.13], [0.469, 10.46, 17.817], [5.218, 10.396, 20.294], [5.068, 6.861, 23.943], [10.156, 3.917, 19.75], [6.816, 9.257, 21.934], [10.316, 4.008, 21.936], [4.631, 7.92, 19.457], [6.787, 4.307, 19.767], [6.27, 3.295, 16.214], [6.818, 8.006, 23.518], [4.533, 6.862, 16.787], [1.905, 3.901, 16.206], [5.063, 4.052, 23.891], [8.564, 4.053, 23.893], [9.918, 8.284, 17.943], [6.817, 1.284, 22.131], [7.578, 4.408, 14.899], [8.569, 6.861, 23.943], [5.067, 0.171, 22.418], [4.994, 5.229, 20.312], [8.24, 2.815, 19.644], [3.317, 4.008, 21.933], [3.434, 3.809, 19.796], [6.854, 1.242, 19.48], [1.566, 0.172, 22.415], [8.585, 0.167, 20.253], [5.067, 5.422, 22.418], [5.066, 9.302, 23.891], [8.566, 0.172, 22.418], [6.817, 4.006, 21.935], [2.998, 2.138, 18.875], [1.512, 8.624, 17.216], [1.565, 9.302, 23.889], [6.803, 6.712, 19.064], [8.585, 5.296, 20.287], [3.317, 9.256, 21.933], [10.317, 2.757, 23.519], [3.234, 9.476, 19.72], [1.566, 5.422, 22.418], [1.566, 6.861, 23.943], [8.492, 3.414, 16.602], [1.696, 7.937, 14.245], [0.534, 4.811, 16.871], [8.605, 4.256, 15.653], [2.628, 8.99, 15.369], [1.498, 6.423, 16.855], [1.79, 8.975, 12.722], [5.174, 9.55, 15.822], [0.434, 3.043, 18.099], [0.173, 8.226, 15.4], [9.043, 8.373, 16.272], [7.864, 1.621, 13.274], [2.561, 6.389, 14.305], [6.798, 9.814, 18.345], [8.055, 9.815, 15.86], [4.96, 6.273, 18.366], [5.518, 2.703, 19.921], [6.037, 2.972, 12.822], [10.032, 5.445, 18.405], [8.706, 6.769, 18.687], [2.959, 10.028, 17.852], [6.479, 0.021, 16.481], [6.185, 4.57, 17.852], [5.658, 1.426, 15.285], [6.945, 2.296, 13.038]]}, "structure_after_r2SCAN": {"cell_angstrom": [10.5, 10.5, 29.0], "elements": "O O Si O O O O O O O Si O O O Si Si O O Si Si O O Si Si O O Si O Si Si O Si Si Si Si Si O Si Si O Si O Si O O O O O Si O O O O O O Si O O O O O O O Si O O Si O O O O O Hf O O Hf O O O O O Hf Hf Hf O Hf O O O O Hf O O O Hf O O Hf Hf O O O O O O O Hf O O O Hf Hf Hf O O O O O O O O Hf O O O Hf Hf Hf O Hf O Hf O O Hf O O O O Hf Hf Hf O O Ti Ti C O O O O O O Ti O O O O Ti O O O Ti O Ti O O C", "tags": "010111010010110100001001011111000111000000000101000011110111110111111000211212212211112222212211112211211212211121122121221121121222211211221221111111111111111111111111", "positions_angstrom": [[8.918, 8.432, 8.236], [3.752, 0.272, 12.551], [9.775, 1.052, 7.002], [8.038, 10.255, 9.968], [9.412, 8.01, 10.689], [5.711, 0.587, 10.911], [4.837, 8.443, 7.834], [8.113, 7.065, 16.646], [6.283, 1.078, 8.45], [0.777, 1.049, 6.415], [6.378, 7.827, 11.69], [5.702, 6.305, 5.405], [0.734, 10.403, 10.642], [4.756, 6.524, 9.778], [7.134, 6.383, 6.278], [0.69, 10.108, 12.237], [3.78, 4.45, 5.15], [2.109, 9.531, 5.29], [1.842, 8.138, 6.131], [5.511, 2.351, 7.804], [7.621, 8.171, 12.679], [2.535, 3.349, 7.104], [4.111, 5.93, 5.801], [7.878, 3.919, 10.225], [6.579, 3.515, 7.581], [9.84, 9.384, 12.804], [0.515, 1.265, 9.779], [3.882, 4.894, 11.571], [9.182, 8.004, 12.289], [8.325, 8.684, 9.692], [4.159, 5.885, 7.425], [8.142, 3.76, 7.303], [2.794, 3.078, 8.673], [0.66, 2.533, 12.324], [2.376, 4.471, 11.192], [10.107, 5.128, 12.176], [8.94, 2.442, 6.703], [2.239, 0.499, 5.988], [9.228, 8.556, 6.645], [8.087, 7.658, 5.876], [5.133, 6.892, 8.268], [8.111, 5.044, 6.278], [3.501, 2.99, 5.839], [4.367, 2.756, 8.873], [4.866, 2.257, 6.33], [10.457, 2.352, 10.853], [2.849, 6.98, 5.482], [6.36, 4.499, 10.276], [3.508, 9.333, 8.163], [3.264, 0.193, 7.269], [6.653, 6.576, 7.82], [2.259, 8.384, 7.7], [6.932, 7.968, 10.144], [1.064, 5.401, 11.48], [2.157, 3.089, 12.024], [4.443, 10.114, 11.228], [0.204, 7.961, 6.188], [2.351, 4.317, 9.578], [7.659, 2.31, 10.415], [5.982, 6.317, 12.064], [5.078, 8.74, 11.843], [0.75, 1.061, 13.005], [8.663, 4.085, 8.814], [6.937, 0.937, 9.94], [3.662, 9.77, 9.777], [8.802, 4.75, 11.278], [5.236, 5.467, 10.919], [1.899, 1.802, 9.149], [10.347, 3.748, 13.058], [9.102, 10.183, 6.393], [2.8, 1.732, 5.057], [9.939, 0.973, 8.622], [10.261, 8.122, 23.279], [1.448, 0.155, 20.115], [2.603, 1.364, 15.507], [6.76, 2.874, 23.281], [1.596, 8.374, 19.008], [1.513, 4.168, 23.653], [3.26, 1.399, 21.892], [6.494, 1.784, 17.361], [10.259, 9.374, 21.695], [3.261, 2.873, 23.279], [3.303, 5.486, 15.742], [6.507, 8.726, 19.667], [9.672, 4.998, 15.364], [10.222, 9.671, 19.454], [8.511, 1.729, 23.705], [3.26, 6.65, 21.893], [6.762, 6.649, 21.893], [8.509, 9.418, 23.653], [8.511, 5.537, 22.18], [9.82, 6.604, 12.878], [10.262, 6.652, 21.889], [1.51, 1.727, 23.703], [3.924, 0.301, 14.595], [4.664, 4.211, 15.242], [3.505, 5.151, 17.954], [1.751, 1.648, 17.261], [3.261, 8.123, 23.28], [5.01, 1.727, 23.705], [1.509, 4.694, 20.018], [8.6, 8.201, 19.769], [10.26, 1.4, 21.893], [0.405, 10.58, 17.604], [5.167, 10.506, 20.056], [5.011, 6.977, 23.705], [10.093, 4.045, 19.521], [6.76, 9.373, 21.697], [10.26, 4.124, 21.699], [4.576, 8.045, 19.194], [6.728, 4.425, 19.53], [6.231, 3.367, 15.99], [6.762, 8.122, 23.28], [4.551, 6.931, 16.514], [1.897, 3.977, 16.016], [5.006, 4.168, 23.654], [8.507, 4.169, 23.655], [9.866, 8.398, 17.727], [6.761, 1.4, 21.893], [7.578, 4.49, 14.7], [8.513, 6.977, 23.705], [5.01, 0.287, 22.18], [4.941, 5.358, 20.074], [8.186, 2.936, 19.412], [3.26, 4.123, 21.695], [3.384, 3.94, 19.564], [6.802, 1.363, 19.265], [1.509, 0.287, 22.178], [8.541, 0.285, 20.025], [5.01, 5.537, 22.181], [5.01, 9.417, 23.653], [8.509, 0.288, 22.18], [6.76, 4.122, 21.697], [2.962, 2.279, 18.631], [1.451, 8.743, 17.015], [1.509, 9.418, 23.651], [6.748, 6.825, 18.821], [8.52, 5.424, 20.052], [3.261, 9.372, 21.696], [10.261, 2.873, 23.281], [3.187, 9.604, 19.492], [1.51, 5.538, 22.181], [1.509, 6.977, 23.705], [8.448, 3.423, 16.386], [1.68, 7.948, 14.092], [0.548, 4.916, 16.691], [8.584, 4.302, 15.475], [2.6, 9.041, 15.192], [1.496, 6.53, 16.622], [1.786, 8.956, 12.566], [5.14, 9.617, 15.69], [0.393, 3.174, 17.897], [0.146, 8.326, 15.226], [8.998, 8.482, 16.051], [7.952, 1.571, 13.226], [2.562, 6.413, 14.082], [6.795, 9.915, 18.137], [8.026, 9.927, 15.63], [4.918, 6.403, 18.126], [5.462, 2.824, 19.7], [6.159, 2.968, 12.75], [10.009, 5.579, 18.197], [8.662, 6.879, 18.464], [2.897, 10.164, 17.632], [6.449, 0.109, 16.284], [6.14, 4.654, 17.61], [5.61, 1.482, 15.088], [7.051, 2.263, 12.98]]}, "run_times": ["melt and quench of 2 cells with the learned potential PET-MAD, 64 runs (168 atoms): 2,254 to 6,858 s each on 4 vCPUs (AMD EPYC, Intel Xeon).", "r²SCAN relaxation, 124 runs (168 atoms): 97 to 1,110 s each on 16 vCPUs (AMD EPYC, Intel Xeon).", "HSE06 single point, 4 runs (168 atoms): 434 to 783 s each on 16 vCPUs (AMD EPYC, Intel Xeon)."]}